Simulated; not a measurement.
{"formula": "AlAs", "crystal": "AlAs", "space_group": "F-43m", "property": "how much a point defect lowers the lattice thermal conductivity", "of": {"defect": "Si between the atoms", "charge": 2, "unpaired_electrons": 0, "masses_amu": {"Si": 28.1}, "1e20_per_cm3_as_percent_of_the_atoms": 0.23}, "series": ["Defects between the atoms in AlAs, at a charge of +2, as scatterers of heat", "Si between the atoms in AlAs, at each charge, as a scatterer of heat", "Si between the atoms in different crystals, at a charge of +2, as a scatterer of heat"], "method": {"programs": "VASP 6.6.1 for the forces, phono3py 4.13 for three-phonon scattering and the Boltzmann equation, FourPhonon 1.3 for four-phonon scattering, and our own scripts for the sum over the three lowest branches, isotope scattering (by Tamura's formula), relaxations, force constants and T-matrix", "steps": ["The defect's spin and starting structure were taken from a separate search of ours in VASP, among several structures. By that search's energies in r²SCAN, set against HSE06's band edges, this is its stable charge for Fermi levels from 0.11 to 1.25 eV above the valence-band top, in a gap of 2.09 eV.", "It was relaxed in r²SCAN in supercells of 64 and 216 sites, and from r²SCAN's structure in HSE06 and in PBEsol in 64, each at that method's own lattice constants, in a uniform background charge. Since one k-point can distort a defect in the small supercell, r²SCAN relaxed it there with 4 symmetric ones, and the force that one alone then leaves was taken out of the other two methods' relaxations. Its distances and stretching constants are given for the large supercell in r²SCAN, and for the small one in the other two.", "In each of those, force constants were calculated for the guest and its first neighbours, and for any far-moved or spin-bearing atoms and their neighbours, by moves of ±0.02 Å, with symmetry used for equivalent atoms. HSE06 and PBEsol take the change from the small supercell to the large one from r²SCAN. Further out, to about 11 Å, the change in the force constants comes from the defect's strain and the pure crystal's third-order constants.", "Each phonon's rate of scattering is the T-matrix's, which holds to all orders for one defect in an endless crystal (after Mingo and others, 2010). It's averaged over the defect's orientations, multiplied by the concentration, and added to the phonon's other rates. A rate that is given for a frequency is a weighted mean over the phonons within about 12% of it, each scaled to it as the fourth power (or within about 20% and as the square, for the pure crystal's). So near a sharp resonance it can be far from the rate at that very frequency. Mass and bonds interfere, so their separate parts don't add up to the whole. A resonance here is a frequency at which one scattering channel's phase shift rises through an odd multiple of π/2, where that channel scatters as strongly as it can. It may be sharp or very broad, and is counted only if the shift goes on by at least 0.1π before it falls back. The shifts are found with the crystal's spectrum smoothed over about 0.2% of its highest frequency, so a resonance that needs a sharper feature of that spectrum, such as a flat band's edge, isn't counted. In 200 tests on coarser grids of frequencies and wavevectors, 96% gave the same result within 3%. In the others the lowest resonance moved by up to 60%, or was found on only one grid.", "The pure crystal was relaxed in each method, at 0 K and with no thermal expansion. HSE06's was relaxed in r²SCAN with the hybrid's change in the forces and stress added, as found in a supercell of 64 atoms.", "Its harmonic force constants come from moving each atom by ±0.02 Å, in r²SCAN in a supercell of 216 atoms. HSE06's and PBEsol's are those, plus the method's own difference from r²SCAN in 64 atoms. Each supercell has one k-point, away from Γ, and a cutoff of 420 eV. The dipoles' long-range part has VASP's Born charges in PBEsol, and the electronic permittivity in r²SCAN from our DFT code. It's multiplied by 0.99 in HSE06 and 0.89 in PBEsol, as fitted to their distant force constants.", "Its third- and fourth-order constants were fitted to the forces in small, randomly shaken supercells, in r²SCAN and in PBEsol. HSE06 has no fit of its own. It takes r²SCAN's, with the third order multiplied by 1.01, the ratio of the two methods' cubic forces in one shaken supercell.", "The conductivity is the lattice's alone, with three-phonon, four-phonon and natural isotope scattering, and is a mean over directions unless one is named. Relaxation times were summed over a mesh of 29,791 wavevectors, except in the three lowest branches, which our own script summed over 6,000 distinct ones that crowd towards Γ. There the three- and four-phonon rates are interpolated, with the three-phonon ones near Γ calculated on meshes two and four times as fine. For longer waves than were calculated, both are taken to fall as the square of the frequency. What the full solution of the Boltzmann equation adds to the relaxation times' result was taken from a mesh of 9,261 wavevectors, and the tunnelling between branches was added."], "known_error": "This method missed our pass mark against measurements at 300 K. For 11 impurities that give few free carriers, r²SCAN's added thermal resistivity is typically off by a factor of 1.6, either way, where the mark was 1.5. The worst three are off by 2.5 to 3, and the conductivity itself typically by 22%. Of 21 pairs of their samples that differ clearly, 15 are in the right order. A twelfth impurity gave no result. No interstitial is in that check. It's much worse for dopants that give free carriers. For five in Si, 3C-SiC and GaN, the measured added resistivity is typically four times r²SCAN's, and can be far more, probably because the carriers' own scattering is left out. So these values aren't those of a crystal with that many free carriers. The change in the force constants is cut off beyond the nearest atoms, in every method alike. Against r²SCAN's own forces for a frozen sound wave, on ten dopants, that put the bonds' part of the scattering off by about 10% in the middle of the acoustic band, and by a typical factor of 1.5 (2.7 at worst) at the lowest frequencies tested, either way. Against published calculations of 12 defects, r²SCAN's added resistivity is within 40% for nine. For three shallow dopants it's about two to four times smaller than theirs, which we haven't explained."}, "results": {"r²SCAN": {"mean_conductivity_at_300_K_without_free_carriers_W_per_m_K": {"pure": 99.9, "1e17 per cm³": 99.2, "1e18 per cm³": 93.5, "1e19 per cm³": 67.9, "1e20 per cm³": 27.7, "1e21 per cm³": 9.48}, "defects_per_cm3_that_lower_it_by": {"a tenth": 1.7e+18, "half": 2.6e+19}, "with_1e20_defects_per_cm3": {"fall_at_300_K_percent": 72, "added_thermal_resistivity_at_300_K_m_K_per_kW": 26, "conductivity_at_300_K_with_part_of_the_scattering_W_per_m_K": {"the change of the bonds alone, as if the guest had no mass": 28.9}, "other_conductivities_W_per_m_K": {"at 200 K": {"pure": 173, "with_defects": 36.7}, "at 400 K": {"pure": 68.4, "with_defects": 23.0}, "at 600 K": {"pure": 39.9, "with_defects": 17.4}, "with boundaries that limit free paths to 20 nm, at 300 K": {"pure": 9.52, "with_defects": 6.19}, "with boundaries that limit free paths to 100 nm, at 300 K": {"pure": 27.6, "with_defects": 11.6}, "with boundaries that limit free paths to 1000 nm, at 300 K": {"pure": 68.7, "with_defects": 18.4}}, "below_which_half_of_the_heat_is_carried_by_relaxation_times_at_300_K": {"frequency_THz": {"pure": 2.5}, "free_path_nm": {"pure": 350}}, "mean_scattering_rates_of_phonons_at_300_K_per_ns": {"0.5 THz": {"by_the_defects": 0.052, "by_their_bonds_alone": 0.046, "in_the_pure_crystal": 1.0}, "1 THz": {"by_the_defects": 1.9, "by_their_bonds_alone": 1.2, "in_the_pure_crystal": 3.3}, "1.5 THz": {"by_the_defects": 160, "by_their_bonds_alone": 28, "in_the_pure_crystal": 4.8}, "2 THz": {"by_the_defects": 89, "by_their_bonds_alone": 190, "in_the_pure_crystal": 7.1}, "3 THz": {"by_the_defects": 89, "by_their_bonds_alone": 89, "in_the_pure_crystal": 18}, "4 THz": {"by_the_defects": 93, "by_their_bonds_alone": 73, "in_the_pure_crystal": 54}}}, "lowest_resonance": {"frequency_THz": 1.6}, "the_guest's_neighbours": [{"to": "4 Al", "distance_Å": 2.64, "stretching_constant_eV_per_Å2": 3.7}, {"to": "6 As", "distance_Å": 2.84, "stretching_constant_eV_per_Å2": 0.6}], "principal_stiffnesses_against_moving_that_atom_alone_eV_per_Å2": {"Si": [4.7, 4.7, 4.7]}}, "HSE06": {"mean_conductivity_at_300_K_without_free_carriers_W_per_m_K": {"pure": 99.6, "1e17 per cm³": 98.8, "1e18 per cm³": 92.9, "1e19 per cm³": 67.6, "1e20 per cm³": 27.7, "1e21 per cm³": 9.54}, "defects_per_cm3_that_lower_it_by": {"a tenth": 1.7e+18, "half": 2.6e+19}, "with_1e20_defects_per_cm3": {"fall_at_300_K_percent": 72, "added_thermal_resistivity_at_300_K_m_K_per_kW": 26, "conductivity_at_300_K_with_part_of_the_scattering_W_per_m_K": {"the change of the bonds alone, as if the guest had no mass": 29.0}, "other_conductivities_W_per_m_K": {"at 200 K": {"pure": 173, "with_defects": 36.8}, "at 400 K": {"pure": 68.3, "with_defects": 23.0}, "at 600 K": {"pure": 40.2, "with_defects": 17.5}, "with boundaries that limit free paths to 20 nm, at 300 K": {"pure": 9.58, "with_defects": 6.22}, "with boundaries that limit free paths to 100 nm, at 300 K": {"pure": 27.6, "with_defects": 11.6}, "with boundaries that limit free paths to 1000 nm, at 300 K": {"pure": 68.2, "with_defects": 18.5}}, "below_which_half_of_the_heat_is_carried_by_relaxation_times_at_300_K": {"frequency_THz": {"pure": 2.5}, "free_path_nm": {"pure": 360}}, "mean_scattering_rates_of_phonons_at_300_K_per_ns": {"0.5 THz": {"by_the_defects": 0.047, "by_their_bonds_alone": 0.04, "in_the_pure_crystal": 1.1}, "1 THz": {"by_the_defects": 1.9, "by_their_bonds_alone": 1.1, "in_the_pure_crystal": 3.3}, "1.5 THz": {"by_the_defects": 190, "by_their_bonds_alone": 31, "in_the_pure_crystal": 4.5}, "2 THz": {"by_the_defects": 79, "by_their_bonds_alone": 170, "in_the_pure_crystal": 7.2}, "3 THz": {"by_the_defects": 87, "by_their_bonds_alone": 86, "in_the_pure_crystal": 19}, "4 THz": {"by_the_defects": 95, "by_their_bonds_alone": 75, "in_the_pure_crystal": 46}}}, "lowest_resonance": {"frequency_THz": 1.6}, "the_guest's_neighbours": [{"to": "4 Al", "distance_Å": 2.65, "stretching_constant_eV_per_Å2": 3.8}, {"to": "6 As", "distance_Å": 2.83, "stretching_constant_eV_per_Å2": 0.6}], "principal_stiffnesses_against_moving_that_atom_alone_eV_per_Å2": {"Si": [4.7, 4.7, 4.7]}}, "PBEsol": {"mean_conductivity_at_300_K_without_free_carriers_W_per_m_K": {"pure": 70.6, "1e17 per cm³": 70.4, "1e18 per cm³": 68.2, "1e19 per cm³": 55.3, "1e20 per cm³": 27.5, "1e21 per cm³": 10.5}, "defects_per_cm3_that_lower_it_by": {"a tenth": 3.4e+18, "half": 5.2e+19}, "with_1e20_defects_per_cm3": {"fall_at_300_K_percent": 61, "added_thermal_resistivity_at_300_K_m_K_per_kW": 22, "conductivity_at_300_K_with_part_of_the_scattering_W_per_m_K": {"the change of the bonds alone, as if the guest had no mass": 30.4}, "other_conductivities_W_per_m_K": {"at 200 K": {"pure": 122, "with_defects": 38.0}, "at 400 K": {"pure": 48.3, "with_defects": 22.1}, "at 600 K": {"pure": 28.2, "with_defects": 15.9}, "with boundaries that limit free paths to 20 nm, at 300 K": {"pure": 8.2, "with_defects": 5.45}, "with boundaries that limit free paths to 100 nm, at 300 K": {"pure": 21.5, "with_defects": 10.2}, "with boundaries that limit free paths to 1000 nm, at 300 K": {"pure": 47.8, "with_defects": 17.5}}, "below_which_half_of_the_heat_is_carried_by_relaxation_times_at_300_K": {"frequency_THz": {"pure": 2.1}, "free_path_nm": {"pure": 310}}, "mean_scattering_rates_of_phonons_at_300_K_per_ns": {"0.5 THz": {"by_the_defects": 0.04, "by_their_bonds_alone": 0.035, "in_the_pure_crystal": 1.4}, "1 THz": {"by_the_defects": 1.1, "by_their_bonds_alone": 0.8, "in_the_pure_crystal": 3.4}, "1.5 THz": {"by_the_defects": 35, "by_their_bonds_alone": 12, "in_the_pure_crystal": 5.1}, "2 THz": {"by_the_defects": 120, "by_their_bonds_alone": 130, "in_the_pure_crystal": 14}, "3 THz": {"by_the_defects": 83, "by_their_bonds_alone": 78, "in_the_pure_crystal": 35}, "4 THz": {"by_the_defects": 89, "by_their_bonds_alone": 75, "in_the_pure_crystal": 43}}}, "lowest_resonance": {"frequency_THz": 1.8}, "the_guest's_neighbours": [{"to": "4 Al", "distance_Å": 2.65, "stretching_constant_eV_per_Å2": 3.5}, {"to": "6 As", "distance_Å": 2.83, "stretching_constant_eV_per_Å2": 0.7}], "principal_stiffnesses_against_moving_that_atom_alone_eV_per_Å2": {"Si": [4.8, 4.8, 4.8]}}}, "agreement": "At 300 K, 1e20 of these defects per cm³ lower the mean conductivity by 72% in r²SCAN, 72% in HSE06 and 61% in PBEsol. So the methods agree closely on the added resistivity, whose largest value is 1.18 times the smallest. The lowest resonance is at 1.6 THz in r²SCAN, 1.6 THz in HSE06 and 1.8 THz in PBEsol.", "structure": {"host": {"cell_in_Å": {"r²SCAN": {"a": 5.677}, "HSE06": {"a": 5.676}, "PBEsol": {"a": 5.682}}, "sites_in_r²SCAN": [["Al", "4a", 0.0, 0.0, 0.0], ["As", "4c", 0.25, 0.25, 0.25]], "starting_structure": "a measured one from the Crystallography Open Database"}, "the_guest's_place_in_r²SCAN_as_fractions_of_the_cell": [0.25, 0.25, 0.75], "nearby_atoms_in_r²SCAN_in_Å_from_the_guest_with_x_along_a_and_y_in_the_plane_of_a_and_b": [["Si", 0.0, 0.0, 0.0], ["Al", 1.52, 1.52, 1.53], ["Al", -1.53, 1.52, -1.52], ["Al", 1.52, -1.53, -1.52], ["Al", -1.53, -1.53, 1.53], ["As", -2.84, 0.0, 0.0], ["As", 0.0, 2.84, 0.0], ["As", 0.0, -2.84, 0.0], ["As", 2.84, 0.0, 0.0], ["As", 0.0, 0.0, -2.84], ["As", 0.0, 0.0, 2.85]]}, "notes": {"on all the methods": ["These values are for this defect alone, spread at random, with no clusters or precipitates. The higher concentrations may be far more than the crystal can dissolve.", "A charged defect comes with free carriers or with other defects that balance its charge, and their own scattering is left out, as is any heat that carriers conduct. For a shallow dopant, the free carriers can scatter more than the dopant does.", "The charge's pull on the ions is included only within the supercell. In 16 tests in r²SCAN, carrying it on to 11 Å by Coulomb's law typically raised the added resistivity by about 10% (from −4 to +21%), so it's probably a little low here, unless other charges screen that pull. The rates at the lowest frequencies typically rose by half, and at most nearly threefold, while some others fell. In 56 more tests it moved the lowest resonance by over 10% in about a tenth, and at most by a factor of two.", "Spin–orbit coupling is left out.", "In r²SCAN, the added resistivity at 1e20 per cm³ changes by 1.2% without the finest mesh of wavevectors, by relaxation times.", "The pure crystal's own force constants and scattering rates were calculated once beforehand, in 100 core-hours, which the runs below leave out.", "VASP prints its BRMIX warning once in a charged cell's first, rough run, since that starts from neutral atoms' density. That one is harmless."], "on HSE06": ["Left free, it lost some of the symmetry of r²SCAN's structure in the small supercell, but gained under 1 meV by that. The single k-point lacks that symmetry too and is the likely cause, so it was relaxed again with the symmetry held, and that is the structure used."]}, "run_times": ["r²SCAN relaxation in VASP, 2 runs (65 to 217 atoms): 703 to 774 s each on 32 vCPUs (AMD EPYC, Intel Xeon).", "r²SCAN relaxation in VASP (65 atoms): 57 s on 16 vCPUs (Intel Xeon).", "r²SCAN force constants in VASP (65 atoms): 759 s on 16 vCPUs (AMD EPYC).", "the change in the force constants, and the supercell's stability, 4 runs: 2 s each on 4 vCPUs (AMD EPYC).", "r²SCAN force constants in VASP, 3 runs (217 atoms): 1,476 to 1,702 s each on 32 vCPUs (AMD EPYC).", "the T-matrix, and the Boltzmann equation in phono3py, 3 runs: 241 to 346 s each on 16 vCPUs (AMD EPYC).", "the scattering's phase shifts, for any resonances, 3 runs: 66 to 92 s each on 16 vCPUs (AMD EPYC).", "HSE06 relaxation in VASP, 2 runs (65 atoms): 295 to 369 s each on 16 vCPUs (AMD EPYC, Intel Xeon).", "HSE06 force constants in VASP (65 atoms): 1,422 s on 16 vCPUs (AMD EPYC).", "PBEsol relaxation in VASP (65 atoms): 49 s on 16 vCPUs (Intel Xeon).", "PBEsol force constants in VASP (65 atoms): 250 s on 16 vCPUs (Intel Xeon)."]}